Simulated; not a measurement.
{"formula": "Pr3Au3Sb4", "space_group": "I-43d", "property": "relaxed structure and formation energy", "method": {"name": "r²SCAN+rVV10", "program": "our DFT code", "known_error": "On compounds with a large volume per atom in our tests, it missed measured formation enthalpies by 0.06 eV per atom and volumes by 1.7% on average. Its competing phases and elements may have used one too. Put on one zero, their energies agreed within 0.13 meV per atom in nine of ten, but about one magnetic run in fifty ended in another state."}, "notes": ["A learned potential took the relaxation's first steps, and DFT finished it. No distortion of lower symmetry was looked for, except any that an order of spins or orbitals brings, so the crystal may be unstable against one.", "The values with spin–orbit coupling rest on a further run, with no atom moved. All the others leave it out.", "The hull is built from a list of measured and predicted phases of these elements, in the same method. Most of those were relaxed by a learned potential and then loosely by DFT, which in a few left the potential's cell as it was.", "The formation energy is relative to double hcp Pr, fcc Au and rhombohedral Sb.", "Our list of phases has no other structure of this formula, so none was compared.", "Pr is calculated as trivalent, with its 4f electrons held in the core, so their moment and levels are left out. Its PAW file is pslibrary's, regenerated with an added f projector that was set by agreement with VASP.", "Holding 4f in the core leaves false steps in formation energy from one lanthanide to the next. The energy above the hull mostly cancels these steps. A frozen 4f shell overstates the lanthanides' contraction. In our r²SCAN tests against measured cells, insulators' volumes were typically 2% too large with Pr or Nd and 1 to 2% too small with Dy to Tm, against 0.5% too large with Y, La or Lu.", "Without spin–orbit coupling, a narrow gap in r²SCAN+rVV10 of a compound of Sb, Te, Hg or Tl can be too wide as well as too narrow.", "With spin–orbit coupling a gap in r²SCAN+rVV10 is usually too narrow, so it needn't be nearer the real one than the gap without.", "Its values with spin–orbit coupling are our DFT code's without it, plus the changes that VASP finds in r²SCAN, since our DFT code can't add it with our PAW files that hold 4f electrons in the core."], "caution": "Some of these results are doubtful; see the notes after them.", "values": {"formation_energy_eV_per_atom": -1.015, "energy_above_hull_meV_per_atom": 0, "band_gap_eV": 0.69, "gap_is_direct": false, "least_direct_gap_eV": 0.84, "density_g_per_cm3": 9.74, "volume_Å3_per_atom": 25.6, "magnetic_order_without_4f_moments": "none", "formation_energy_with_spin_orbit_eV_per_atom": -1.012, "band_gap_with_spin_orbit_eV": 0.55, "least_direct_gap_with_spin_orbit_eV": 0.72, "dimensions_of_bonding": 3, "is_polar": false, "nearest_neighbours_Å": {"Au–Sb": 2.83, "Pr–Au": 3.09}, "neighbours": {"Pr": "4 Au at 3.09 Å and 8 Sb (4 at 3.47 and 4 at 3.51 Å)", "Au": "4 Sb at 2.83 Å and 4 Pr at 3.09 Å", "Sb": "3 Au at 2.83 Å and 6 Pr (3 at 3.47 and 3 at 3.51 Å)"}, "shortest_distances_of_other_pairs_Å": {"Sb–Sb": 3.74}, "lowest_mixture_of_other_formulas": [{"formula": "PrAuSb", "space_group": "P6_3/mmc", "share_of_atoms": 0.6, "formation_energy_eV_per_atom": -1.05, "structure_is_by_analogy": true}, {"formula": "PrAuSb2", "space_group": "P4/nmm", "share_of_atoms": 0.4, "formation_energy_eV_per_atom": -0.814, "structure_is_from": "the Materials Project"}], "energy_above_that_mixture_meV_per_atom": -60}, "structure": {"cell": {"a": 10.079}, "sites": [["Pr", "12a", 0.375, 0, 0.25], ["Au", "12b", 0.875, 0, 0.25], ["Sb", "16c", 0.0852, 0.0852, 0.0852]], "relaxed_in": "r²SCAN+rVV10", "before_relaxation": {"source": "a calculated one from the Materials Project", "space_group": "I-43d", "cell": {"a": 10.127}, "sites": [["Pr", "12a", 0.375, 0, 0.25], ["Au", "12b", 0.875, 0, 0.25], ["Sb", "16c", 0.0847, 0.0847, 0.0847]]}}, "notes_on_the_results": {"notes": ["With a gap as narrow as this crystal's, r²SCAN+rVV10 can put the wrong valley lowest, as it does in Ge.", "The relaxed crystal is itself among the listed phases, one from the Materials Project, and the Materials Project or the COD lists a sample in its space group.", "No moments survive from a start with parallel spins.", "The band gap is indirect, from a point near k = (0.34, 0, 0) to Γ. At their nearest, the two edges' k-points lie 0.21 Å⁻¹ apart. The least direct gap lies at Γ. Here k is in the reciprocal axes of the conventional cell.", "In VASP's r²SCAN, the gap with spin–orbit coupling is 0.55 eV, against 0.69 eV without it. Its band edges weren't searched for again with spin–orbit coupling, so its gap with that may be too wide."]}, "run_times": {"relaxation_and_ground_state": ["The learned potential PET-OMat, first guess at the structure, which DFT may not use (20 atoms): 8 s on 4 vCPUs (Intel Xeon).", "Our DFT code, r²SCAN+rVV10 single point, 3 runs (20 atoms): from 31 s (3×3×3 k-mesh, spin-polarised) to 45 s (128 k-points) on 4 vCPUs (AMD EPYC), summing to 1.9 min.", "Our DFT code, r²SCAN+rVV10 relaxation (20 atoms, 32 k-points, 4 steps): 16 s on 16 vCPUs (AMD EPYC).", "Our DFT code, r²SCAN+rVV10 single point with band energies, 2 runs (20 atoms, 4×4×4 k-mesh): 20 s (bands at 9 k-points) and 22 s (bands at 20 k-points) on 16 vCPUs (AMD EPYC)."]}}